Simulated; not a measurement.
{"formula": "Rb2PuCl5", "space_group": "Pnma", "property": "magnetic ordering temperature, exchange couplings and magnons", "method": {"name": "r²SCAN+U (U = 1 eV on Pu) fit to collinear orders' energies, with a classical Monte Carlo", "program": "The DFT code and UppASD 6.0.2", "known_error": "Our tests had too few crystals with such spins to give its error."}, "notes": ["These values belong to the calculated collinear order, which may well not be the real one, and another order would have others.", "The couplings are from the energies of collinear orders, with the relaxed crystal held. 15 runs were made, in cells of up to 64 atoms. The k-meshes have 6 to 12 points.", "The Curie–Weiss temperature is much rougher than an ordering temperature, and can have the wrong sign where couplings compete.", "With the same couplings, quantum spins S would have mean-field and Curie–Weiss temperatures (S + 1)/S times as large as these classical ones.", "With a U the couplings and magnons may still be too strong. Classical spins order too low, which can hide that in the temperature.", "The remaining notes are on the crystal's structure and ground state.", "With spin–orbit coupling a gap in r²SCAN+U is usually too narrow, so it needn't be nearer the real one than the gap without.", "r²SCAN+U can choose the wrong magnetic order, or give one to a crystal that really has none."], "caution": "The crystal's structure or ground state is in some doubt; see the notes after the results.", "values": {"curie_temperature_K": null}, "structure": {"cell": {"a": 13.132, "b": 8.994, "c": 8.18}, "sites": [["Rb", "8d", 0.1692, 0.0066, 0.0603], ["Pu", "4c", 0.0028, 0.25, 0.5654], ["Cl", "4c", 0.0102, 0.25, 0.9081], ["Cl", "4c", 0.1794, 0.25, 0.3855], ["Cl", "4c", 0.3009, 0.25, 0.8473], ["Cl", "8d", 0.0714, 0.5403, 0.6651]], "relaxed_in": "r²SCAN+U (U = 1 eV on Pu)", "starting_structure": "a measured one from the Crystallography Open Database"}, "ground_state": {"method": "r²SCAN+U", "program": "dft", "energy_above_hull_meV_per_atom": 0, "magnetic_order": "ferromagnetic", "kind_of_order_is_decided_in_this_method": false}, "notes_on_the_results": {"notes": ["Because of the f moments of Pu, none of the figures below is given as a value.", "They are fitted to E = −Σ J e·e over pairs of unit vectors, so a positive J favours parallel spins. There are 7 couplings, out to 9.0 Å, which take in those of longer bonds. Of the couplings, 1 is too small to tell from none, and taken as none. The fit has no separate term for one bond within that reach, at 9.00 Å, so its coupling is either missing or taken in by others. The fit misses the energies by 0.00 meV per spin, where those energies span 0.52 meV per spin. The spins are Pu 5.0 μB, by the orders' net moments. Spin–orbit coupling is left out, and the functional describes the f moments of Pu badly, so what follows may be far from the truth.", "The chief couplings in meV, each with the first atom's number of such neighbours: Pu–Pu +0.21 (2 at 4.62 Å), +0.04 (2 at 7.23 Å), 0.00 (2 at 8.35 Å), 0.00 (2 at 8.41 Å), 0.00 (4 at 8.89 Å), 0.00 (2 at 8.99 Å).", "All of one atom's couplings add up to: Pu +0.53 meV.", "In the model this order is stable against every small turn, so no spiral, canting or other order lies lower.", "In a classical Monte Carlo (UppASD) it orders at 1.1 K, against 2.1 K in mean field. The Curie–Weiss temperature is +2.1 K for these classical spins.", "Magnons, by UppASD's linear spin-wave theory without anisotropy: their band is 0.41 meV wide, and the stiffness D of ħω = Dq² is 0.77 meV Å², the geometric mean of three principal values that run from 0.30 to 1.8. That is an exchange stiffness A of 0.01 pJ/m.", "The remaining notes are on the crystal's structure and ground state.", "The crystal's relaxation moved far from the starting structure.", "The ground state's moments on plutonium are the spins alone, without the orbital moments that spin–orbit coupling brings. The real moments on plutonium, and their order, may be quite different, or they may vanish.", "The magnetic order is undecided, since the lowest states are too close to rank with confidence.", "The ground state's band edges weren't searched for again with spin–orbit coupling, so its gap with that may be too wide."]}, "run_times": {"this_property": ["r²SCAN+U single point, 15 runs (spin-polarised): from 53 s (32 atoms, 12 k-points) to 3.4 min (64 atoms, 8 k-points) on 16 vCPUs (AMD EPYC), summing to 29 min.", "UppASD, classical Heisenberg Monte Carlo temperature scan with the model's ground state and spin waves (4 spins and 28 couplings per cell, supercells of some thousands of spins): 20 s on 16 vCPUs (AMD EPYC).", "Together these used 7.8 vCPU-hours."]}}